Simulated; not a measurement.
{"formula": "Zr3Co2Sn3", "space_group": "Cmcm", "property": "Bader charges", "method": {"name": "r²SCAN, with Bader's analysis of the density", "program": "our DFT code", "known_error": "In our tests on over 100 crystals, our DFT code's and VASP's mean charges of an element differed by 0.01 e in the median, and by about 0.3 e at most, in perchlorates, where our DFT code's match a calculation with all the electrons."}, "notes": ["Sites are numbered by element in the order of the structure's list, and are given only where an element's atoms differ by 0.05 e or more.", "A Bader charge is not an oxidation state: in a salt it's usually smaller, and in an alloy it also counts how the atoms share the space.", "Our own script averages the atoms' charges, and gives any maximum of the density on a bond between two like atoms of a non-metal or metalloid to those atoms.", "Electrons between the atoms, as in an electride, count as an atom's unless the density has a maximum there.", "The values leave out spin–orbit coupling.", "The remaining notes are on the crystal's structure and ground state.", "r²SCAN puts the magnetic metals Cr, Fe and Co too low in energy beside many of their compounds, so one that has been made can seem unstable, most of all where that element is among its competing phases.", "r²SCAN can give a metal moments that are too large, or that the real one lacks, and can choose the wrong order."], "values": {"mean_charges_e": {"Zr": 1.4, "Co": -0.88, "Sn": -0.81}, "charges_of_unlike_sites_e": {"Zr1": 1.45, "Zr2": 1.37, "Sn1": -1.28, "Sn2": -0.58}, "mean_basin_volumes_Å3": {"Zr": 16.0, "Co": 17.0, "Sn": 24.2}}, "structure": {"cell": {"a": 4.233, "b": 10.313, "c": 14.167}, "sites": [["Zr", "4c", 0, 0.1568, 0.25], ["Zr", "8f", 0, 0.4339, 0.1115], ["Co", "8f", 0, 0.3004, 0.6176], ["Sn", "4c", 0, 0.8684, 0.25], ["Sn", "8f", 0, 0.1368, 0.0353]], "relaxed_in": "r²SCAN", "starting_structure": "a guess, made by putting other elements into another crystal's structure, and relaxing or resizing it with learned potentials"}, "ground_state": {"method": "r²SCAN", "program": "our DFT code", "energy_above_hull_meV_per_atom": 94, "magnetic_order": "antiferromagnetic"}, "run_times": {"this_property": ["Our DFT code, r²SCAN single point with Bader charges (32 atoms, 144 k-points, spin-polarised): 2.6 min on 16 vCPUs (Intel Xeon)."]}}